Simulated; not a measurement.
{"formula": "ScPdGe", "space_group": "P-6m2", "property": "plasma frequency and Fermi velocity", "method": {"name": "r²SCAN", "program": "The DFT code and BoltzTraP2 26.3.1", "known_error": "In our tests on 28 metals, its plasma frequencies missed the measured ones by 13% in the median and were mostly too high, most of all in the magnets Fe and FeSn, at 1.7 and 2.6 times the measured."}, "notes": ["BoltzTraP2 interpolated the bands from 297 irreducible k-points. The sums over the Fermi surface are at 300 K, without spin–orbit coupling. The plasma frequency is Drude's, unscreened. All electrons are taken to have one mean free path λ, which isn't calculated. Correlations that make electrons heavier are left out."], "values": {"plasma_frequency_eV": 4.74, "rms_fermi_velocity_1e5_m_per_s": 5.7, "resistivity_times_mean_free_path_1e-16_ohm_m2": 13.7, "lowest_plasma_frequency_eV": 3.73, "highest_plasma_frequency_eV": 6.29, "resistivity_times_mean_free_path_along_best_axis_1e-16_ohm_m2": 7.33, "resistivity_times_mean_free_path_along_worst_axis_1e-16_ohm_m2": 24.3}, "structure": {"cell": {"a": 4.315, "c": 3.213}, "sites": [["Sc", "1a", 0, 0, 0], ["Pd", "1d", "1/3", "2/3", 0.5], ["Ge", "1f", "2/3", "1/3", 0.5]], "relaxed_in": "r²SCAN", "starting_structure": "a calculated one from the Alexandria database"}, "ground_state": {"method": "r²SCAN", "program": "dft", "energy_above_hull_meV_per_atom": 48, "magnetic_order": "none"}, "notes_on_the_results": {"notes": ["The plasma frequency is 3.73 eV in the ab plane and 6.29 along c, with a root mean square of 4.74. On their own k-mesh, these sums have 0.46 states per eV and atom at the Fermi level.", "The resistivity times λ is 24.3 × 10⁻¹⁶ Ω m² in the ab plane and 7.33 along c, with a harmonic mean of 13.7.", "The remaining notes are on the crystal's structure and ground state.", "The crystal lies 48 meV per atom above another structure of this formula, one from the Materials Project in space group P-62m."]}, "run_times": {"this_property": ["r²SCAN single point with band energies, 3 runs (3 atoms, 972 k-points): from 17 s (bands at 297 k-points) to 29 s (bands at 320 k-points) on 4 vCPUs (Intel Xeon), summing to 64 s.", "BoltzTraP2, band interpolation and Boltzmann transport, 2 runs (3 atoms, 4 bands): 7 s (128 irreducible k-points) and 7 s (297 irreducible k-points) on 4 vCPUs (AMD EPYC).", "Together these used 5.2 vCPU-minutes."]}}